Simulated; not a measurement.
{"formula": "ScNbC", "space_group": "Pmmn", "property": "optical response and colour of a metal", "method": {"name": "r²SCAN", "program": "dft", "known_error": "In our tests on 21 metals, its reflectance near 633 nm missed the measured one by 4 percentage points in the median, but by 19 to 28 in copper, TiN and AuAl₂, and in an earlier test by 38 in VN."}, "notes": ["The spectrum is that of independent particles, without local fields or spin–orbit coupling. The free electrons' damping isn't calculated, but taken as 0.1 eV. The transitions between bands are smeared by 0.1 eV, and their lifetimes, which would smooth peaks and dips, are left out.", "A reflectance is a flat surface's at normal incidence, and the colour is that of its mirror reflection in daylight. They and ε are means over polarisations. The film is free-standing and has that mean ε, and the sunlight is AM1.5G. The sphere is far smaller than the wavelength, and a value for a range is a mean over photon energy.", "The lowest plasmon is taken as the first energy at which ε₁ rises through zero with an ε₂ under 2, or under 5 if that zero is sharp. The strongest peak of energy loss can lie far higher. Over 8 eV ε₁ often grazes zero, so the plasmon can be many eV wide, and another zero could have counted. Its energy hasn't been tested against measurement."], "values": {"unscreened_plasma_energy_of_free_electrons_eV": 3.26, "least_unscreened_plasma_energy_over_polarisations_eV": 1.66, "polarisation_of_plasmon_and_onset": "along b", "lowest_plasmon_eV": 17.15, "interband_onset_eV": null, "reflectance_percent": {"450 nm": 38, "550 nm": 44, "633 nm": 50, "650 nm": 51}, "permittivity_at_633_nm": {"ε1": -2.0, "ε2": 15}, "interband_ε2": {"0.5 eV": 31, "0.75 eV": 33, "1 eV": 31, "1.25 eV": 26, "1.5 eV": 24, "2 eV": 14, "3 eV": 9.9, "5 eV": 10}, "plasmonic_quality_−ε1/ε2_at_633_nm": 0.13, "colour_CIELAB": {"L*": 72, "a*": 3, "b*": 7, "C*": 8}, "sunlight_absorbed_by_an_opaque_piece_percent": 48, "daylight_through_a_10_nm_film_percent": 36, "width_of_hyperbolic_range_eV": 0.06, "absorption_of_a_small_sphere_in_water_um2_per_um3": {"400 to 700 nm": 19, "700 to 1350 nm": 5.8}, "mean_interband_ε2_from_800_to_2500_nm": 29}, "structure": {"origin_choice": 2, "cell": {"a": 3.262, "b": 4.386, "c": 6.579}, "sites": [["Sc", "2a", 0.25, 0.25, 0.1387], ["Nb", "2a", 0.25, 0.25, 0.5995], ["C", "2b", 0.25, 0.75, 0.6267]], "relaxed_in": "r²SCAN", "starting_structure": "a calculated one from the Alexandria database"}, "ground_state": {"method": "r²SCAN", "program": "dft", "energy_above_hull_meV_per_atom": 0, "magnetic_order": "none"}, "notes_on_the_results": {"notes": ["The free electrons' plasma energy is 3.26 eV (3.1 along a, 4.4 along b and 1.7 along c). The plasmon is given for light polarised along b, where the crystal conducts best. That polarisation's ε₁ first rises through zero at 1.93 eV, but with an ε₂ of 8.3 that is too damped to count as a plasmon. The lowest zero that is sharp, or has little loss, is the plasmon at 17.15 eV.", "For light polarised along b, the ε₂ of the transitions between bands is already over 1 at 0.3 eV, the lowest energy that is looked at, so no onset is given. A clear window, in which it stays under 1 just above the plasmon, is looked for only where the plasmon lies under 5 eV.", "At 633 nm, by axis, ε is −3.3 + 15i along a, 0.60 + 8.3i along b and −3.2 + 21i along c. Depending on the polarisation, it reflects 54% along a, 38% along b and 58% along c, a contrast of 20 points.", "The absorption of a small sphere of it in water has no strong, clear peak between 0.5 and 5 eV, but rises to 43 μm² per μm³ by 5 eV. The sphere's plasmon needs ε₁ near −3.5 and a small ε₂.", "From 0.31 eV to 0.37 eV the crystal is hyperbolic: ε₁ is negative for one polarisation and positive for another, and in both larger in size than ε₂. The loss matters least at 0.32 eV, where ε is −51 + 62i along a, −130 + 114i along b and 18 + 16i along c. Its lower end is set by the positive ε₁, and just beyond it ε is 14 + 17i along c. Its upper end is set by the negative ε₁, and just beyond it ε is −90 + 90i along b."]}, "run_times": {"this_property": ["r²SCAN single point with independent-particle optics (6 atoms, 630 k-points, 315-point k-mesh for the optics, 78 bands, k·p interpolation between the k-points): 42 s on 4 vCPUs (AMD EPYC)."]}}